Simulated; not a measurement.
{"formula": "La6RuAu2O", "space_group": "P2_1/c", "property": "Mössbauer parameters", "of": {"nucleus": "99Ru"}, "method": {"name": "r²SCAN", "program": "dft", "known_error": "In our tests its isomer shifts missed 11 measured ones by 0.06 mm/s on average, of a range of 1.9."}, "notes": ["The parameters are for atoms at rest. Velocities are for the γ ray of 89.4 keV. The coupling is eQVzz, for the excited level's tabulated quadrupole moment Q of +231 mb (Stone, IAEA, INDC(NDS)-0833, 2021).", "The isomer shift is against Ru metal, from the density at the nucleus by a straight line that is fitted to the measured shifts of 11 sites. Four of those are complex ions, which we calculated in salts of our own choice. We haven't compared this nucleus's calculated couplings with measured ones.", "Spin–orbit coupling is left out, which can move the gradients at and beside Au. In our tests it moved some heavy elements' by next to nothing, and Bi's in Bi₂Se₃ by over half.", "Where the asymmetry is near 1, the signs and Vzz's axis say little."], "values": {"sites": {"Ru": {"isomer_shift_mm_per_s": 0.56, "quadrupole_coupling_mm_per_s": -0.12, "Vzz_1e21_V_per_m2": -1.52, "asymmetry": 0.85, "Vzz_axis": "at 73° to its shortest bond (to La)"}}}, "structure": {"cell": {"a": 6.982, "b": 7.571, "c": 12.487, "beta": 122.59}, "sites": [["La", "4e", 0.1327, 0.0275, 0.257], ["La", "4e", 0.2523, 0.683, 0.0612], ["La", "4e", 0.3781, 0.2019, 0.056], ["Ru", "2a", 0, 0, 0], ["Au", "4e", 0.3109, 0.0944, 0.7629], ["O", "2d", 0.5, 0, 0.5]], "relaxed_in": "r²SCAN", "starting_structure": "a calculated one from the Alexandria database"}, "ground_state": {"method": "r²SCAN", "program": "dft", "energy_above_hull_meV_per_atom": 76, "magnetic_order": "none"}, "notes_on_the_results": {"notes": ["By Löwdin's projections, Ru's d orbitals hold 7.57 electrons, and dxy + dx²−y² − (dxz + dyz)/2 − dz² is +0.01, with z along the axis of Vzz. These counts move charge from anions to cations, so they compare only between sites with like neighbours, and to about 0.03 electron. A positive imbalance makes Vzz more positive, but uneven p orbitals, which aren't counted, often outweigh it."]}, "run_times": {"this_property": ["r²SCAN single point with electric field gradients, 2 runs (20 atoms): 37 s (168 k-points) and 68 s (350 k-points) on 16 vCPUs (Intel Xeon).", "r²SCAN single point (20 atoms, 168 k-points): 85 s on 16 vCPUs (Intel Xeon).", "Together these used 51 vCPU-minutes."]}}